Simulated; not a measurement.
{"formula": "AgPbF4", "space_group": "I4/mcm", "property": "relaxed structure and formation energy", "method": {"name": "r²SCAN", "program": "dft", "known_error": "On oxides and halides in our tests, it missed measured formation enthalpies by 0.07 eV per atom and volumes by 1% on average. Its competing phases and elements may have used any of our builds. Put on one zero, their energies agreed within 0.13 meV per atom in nine of ten, but about one magnetic run in fifty ended in another state."}, "notes": ["A learned potential took the relaxation's first steps, and DFT finished it. No distortion of lower symmetry was looked for, except any that an order of spins or orbitals brings, so the crystal may be unstable against one.", "The values with spin–orbit coupling rest on a further run, with no atom moved and the spins started along c. All the others leave it out. In our tests on four compounds of Pb, formation energies lay 0.12 eV per atom below measured enthalpies on average without the coupling, and 0.03 below with it.", "The hull is built from a list of measured and predicted phases of these elements, in the same method. Most of those were relaxed by a learned potential and then loosely by DFT, which in a few left the potential's cell as it was.", "In our tests the cohesive energies of 22 transition metals missed by 0.4 eV per atom on average, and a compound carries its elements' errors in proportion.", "Without spin–orbit coupling, which lowers free atoms of Tl, Pb, Bi and Po, the cohesive energy is too high.", "The formation energy is relative to fcc Ag, fcc Pb and F₂ molecules.", "Our list of phases has no other structure of this formula, so none was compared.", "Its gap is called direct or indirect in the zone of the magnetic cell, which is twice as large as the crystal's primitive cell and folds its bands.", "r²SCAN can choose the wrong magnetic order, or give one to a crystal that really has none."], "caution": "Some of these results are doubtful; see the notes after them.", "values": {"formation_energy_eV_per_atom": -1.963, "energy_above_hull_meV_per_atom": 0, "cohesive_energy_eV_per_atom": 3.5, "band_gap_eV": 0.86, "gap_is_direct": true, "least_direct_gap_eV": 0.86, "density_g_per_cm3": 6.83, "volume_Å3_per_atom": 15.84, "magnetic_order": "antiferromagnetic", "kind_of_order_is_decided_in_this_method": true, "net_moment_μB_per_formula_unit": 0.0, "formation_energy_with_spin_orbit_eV_per_atom": -1.899, "band_gap_with_spin_orbit_eV": 0.83, "dimensions_of_bonding": 3, "is_polar": false, "nearest_neighbours_Å": {"Ag–F": 2.1, "Pb–F": 2.53}, "neighbours": {"Ag": "4 F at 2.10 Å [AgF₄ square, angles 86 to 94°]", "Pb": "8 F at 2.53 Å", "F": "1 Ag at 2.10 Å and 2 Pb at 2.53 Å"}, "lowest_mixture_of_other_formulas": [{"formula": "Pb7F17", "space_group": "P1", "share_of_atoms": 0.571, "formation_energy_eV_per_atom": -2.451, "structure_is_by_analogy": true}, {"formula": "Ag3F4", "space_group": "I-42d", "share_of_atoms": 0.25, "formation_energy_eV_per_atom": -1.241, "structure_is_by_analogy": true}, {"formula": "AgF2", "space_group": "Pbca", "share_of_atoms": 0.179, "formation_energy_eV_per_atom": -1.328, "structure_is_from": "the Materials Project"}], "energy_above_that_mixture_meV_per_atom": -15}, "structure": {"cell": {"a": 5.794, "c": 11.323}, "sites": [["Ag", "4d", 0, 0.5, 0], ["Pb", "4a", 0, 0, 0.25], ["F", "16l", 0.1869, 0.6869, 0.1271]], "relaxed_in": "r²SCAN", "before_relaxation": {"source": "a calculated one, made by putting other elements into a structure from the Materials Project or the Crystallography Open Database and relaxing it with the learned potential PET-OMat", "space_group": "I4/mcm", "cell": {"a": 5.922, "c": 11.388}, "sites": [["Ag", "4d", 0, 0.5, 0], ["Pb", "4a", 0, 0, 0.25], ["F", "16l", 0.1842, 0.6842, 0.1291]]}}, "notes_on_the_results": {"notes": ["Through its 4 F, Ag shares corners with 8 Pb. Through its 8 F, Pb shares edges with 4 Pb, and corners with 8 Ag.", "The relaxed crystal is itself among the listed phases, one from Alexandria.", "Without a U, the gap in r²SCAN of a compound with moments on an open d shell can be several times too narrow."]}, "run_times": {"relaxation_and_ground_state": ["r²SCAN single point, 8 runs: from 6 s (12 atoms, 5×5×5 k-mesh, spin-polarised, light settings) to 31 s (24 atoms, 64 k-points, spin-polarised, light settings) on 4 vCPUs, summing to 2.3 min.", "r²SCAN single point, 3 runs (24 atoms, 64 k-points, spin-polarised, light settings): 6 to 18 s each on 16 vCPUs, summing to 41 s.", "r²SCAN relaxation, 4 runs (spin-polarised): from 6 s (12 atoms, 200 k-points, 2 steps) to 26 s (24 atoms, 128 k-points, 4 steps) on 16 vCPUs, summing to 51 s.", "r²SCAN single point with band energies, 4 runs (24 atoms, spin-polarised): from 8 s (36 k-points, bands at 10 k-points) to 38 s (128 k-points, bands at 76 k-points) on 16 vCPUs, summing to 88 s.", "r²SCAN+SOC single point with band energies (24 atoms, 36 k-points, bands at 10 k-points): 74 s on 16 vCPUs (Intel Xeon).", "Together these used 77 vCPU-minutes."]}}